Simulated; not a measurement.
{"formula": "Sr2PdCu6Si", "space_group": "R-3m", "property": "relaxed structure and formation energy", "method": {"name": "r²SCAN", "program": "dft", "known_error": "On alloys and other crystals with few anions or none in our tests, it missed measured formation enthalpies by 0.05 eV per atom and volumes by 1.5% on average. Its competing phases and elements may have used any of our builds. Put on one zero, their energies agreed within 0.13 meV per atom in nine of ten, but about one magnetic run in fifty ended in another state."}, "notes": ["A learned potential took the relaxation's first steps, and DFT finished it. No distortion of lower symmetry was looked for, except any that an order of spins or orbitals brings, so the crystal may be unstable against one.", "The hull is built from a list of measured and predicted phases of these elements, in the same method. Most of those were relaxed by a learned potential and then loosely by DFT, which in a few left the potential's cell as it was.", "In our tests the cohesive energies of 22 transition metals missed by 0.4 eV per atom on average, and a compound carries its elements' errors in proportion.", "The states at the Fermi level are averaged over about 0.1 eV.", "The formation energy is relative to fcc Sr (ferromagnetic in r²SCAN, unlike the real metal; the moments lower that metal by about 8 meV per Sr atom), fcc Pd (ferromagnetic in r²SCAN, unlike the real metal; the moments lower that metal by about 10 meV per Pd atom), fcc Cu and diamond Si.", "Our list of phases has no other structure of this formula, so none was compared."], "structure": {"cell": {"a": 6.177, "c": 16.858}, "sites": [["Sr", "6c", 0, 0, 0.2925], ["Pd", "3a", 0, 0, 0], ["Cu", "18h", 0.1312, 0.8688, 0.1248], ["Si", "3b", 0, 0, 0.5]], "relaxed_in": "r²SCAN", "before_relaxation": {"source": "a calculated one from the Alexandria database", "space_group": "R-3m", "cell": {"a": 6.244, "c": 17.046}, "sites": [["Sr", "6c", 0, 0, 0.2916], ["Pd", "3a", 0, 0, 0], ["Cu", "18h", 0.1323, 0.8677, 0.1239], ["Si", "3b", 0, 0, 0.5]]}}, "values": {"formation_energy_eV_per_atom": -0.178, "energy_above_hull_meV_per_atom": 94, "cohesive_energy_eV_per_atom": 3.75, "band_gap_eV": 0.0, "states_at_fermi_level_per_eV_per_atom": 0.36, "unenhanced_sommerfeld_coefficient_mJ_per_K2_per_mol_of_atoms": 0.84, "density_g_per_cm3": 6.18, "volume_Å3_per_atom": 18.57, "magnetic_order": "none", "dimensions_of_bonding": 3, "is_polar": false, "nearest_neighbours_Å": {"Cu–Si": 2.27, "Pd–Cu": 2.53, "Sr–Cu": 3.16}, "neighbours": {"Sr": "12 Cu (3 at 3.16, 6 at 3.42 and 3 at 3.53 Å), 1 Si at 3.50 Å, 3 Pd at 3.63 Å and 3 Sr at 3.82 Å [3 more Si at 4.15 Å]", "Pd": "6 Cu at 2.53 Å and 6 Sr at 3.63 Å [icosahedron]", "Cu": "1 Si at 2.27 Å, 4 Cu (2 at 2.43 and 2 at 2.58 Å), 1 Pd at 2.53 Å and 4 Sr (1 at 3.16, 2 at 3.42 and 1 at 3.53 Å)", "Si": "6 Cu at 2.27 Å and 2 Sr at 3.50 Å [6 more Sr at 4.15 Å]"}, "lowest_mixture_of_other_formulas": [{"formula": "SrCu13", "space_group": "Fm-3c", "share_of_atoms": 0.42, "formation_energy_eV_per_atom": -0.031, "structure_is_by_analogy": true}, {"formula": "SrPdSi", "space_group": "P2_13", "share_of_atoms": 0.3, "formation_energy_eV_per_atom": -0.807, "structure_is_from": "the Materials Project"}, {"formula": "SrCu3", "space_group": "R-3m", "share_of_atoms": 0.28, "formation_energy_eV_per_atom": -0.062, "structure_is_from": "OQMD"}], "energy_above_that_mixture_meV_per_atom": 94}, "notes_on_the_results": {"notes": ["No lower state came from starting with parallel spins."]}, "run_times": {"relaxation_and_ground_state": ["The learned potential PET-MAD, first guess at the structure, which DFT may not use (10 atoms): 12 s on 4 vCPUs (Intel Xeon).", "r²SCAN single point, 5 runs (10 atoms): from 11 s (6×6×6 k-mesh, light settings) to 28 s (448 k-points) on 4 vCPUs, summing to 91 s.", "r²SCAN relaxation (10 atoms, 6×6×6 k-mesh, 5 steps): 5 s on 16 vCPUs (AMD EPYC).", "r²SCAN single point with band energies (10 atoms, 320 k-points, bands at 162 k-points): 9 s on 16 vCPUs (AMD EPYC).", "Together these used 11 vCPU-minutes."]}}